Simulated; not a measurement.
{"series": "Wet etching of Si(NH₂)₃–H, with 3 further water molecules", "what_changes": "the etchant", "about": "These values are gathered from the members' own records, and the series may have further members that aren't given here. A pair of members is compared in the methods that have both. The methods disagree on it if two put it in opposite orders, each by more than any stated margin, and it's otherwise too close to tell if one is within that margin. Signs are counted likewise. A percentage is null where the mean size is within the margin. Agreement between methods doesn't show that they're right.", "quantities": [{"quantity": "the free-energy barrier at 25 °C, in kJ/mol, as the largest rise from the separate reactants, their complex or an intermediate", "methods_and_checks": ["Each cluster is a free molecule, whose name gives the bond that breaks after a dash, or as atoms 1 and 2 of its SMILES, and one step's rate isn't a film's etch rate. The functionals' values are def2-TZVPD single points by PySCF 2.15.1, in SMD water unless another continuum is named, on B3LYP-D4's structures, which a learned potential proposed, and with B3LYP-D4's vibrations. Any CCSD(T) is Psi4 1.11's DLPNO, with MP2's correction to the basis limit and ωB97M-V's solvation. The separate reactants are the cluster alone, and the etchant with its waters, each at 1 mol/L but for water, which is pure. Every method's barrier is along the path whose top is the lowest found by ωB97M-V, though it may start from a minimum beside that path, and every method's highest free energy is on that same path, which needn't be the lowest by the other methods. These calculations missed their check against measurements. ωB97M-V's barriers are 13 kJ/mol (17%) off on average for molecules in water, and order 49 of 53 clearly different pairs rightly, but its differences are about as far off as the measured ones are large. Against films' etch rates it's 27 kJ/mol (30%) off for Si, Ge and their compounds, and 44 (54%) too low for metals' oxides. It orders only 24 of 35 clear pairs of films rightly, and wrongly makes nitride faster than silica in dilute HF, and Ge slower than Si in H₂O₂.", {"for": ["OH⁻"], "about": "Water's own path also runs in such a bath, so a barrier above water's doesn't mean that this etchant slows the step."}, {"for": ["H₂O₂, as an oxidant", "HO₂⁻, as an oxidant", "peracetic acid, as an oxidant"], "about": "In our oxidations by peroxides, ωB97M-V is on average 14 kJ/mol (about 12% of the barrier) above CCSD(T) at 100 highest saddles whose O–O is over 1.7 Å, by up to 49, but on average level with it at 292 shorter ones. So a barrier with a long O–O is probably too high, and its choice between two mechanisms with unlike O–O lengths is unreliable."}, {"for": ["H₂O₂, as an oxidant", "HO₂⁻, as an oxidant", "peracetic acid, as an oxidant"], "about": "The products' complex is the lowest oxidised form that was found, which may lie further steps beyond the last saddle."}]}, {"quantity": "the path's highest free energy above the separate reactants at 25 °C, in kJ/mol", "methods_and_checks": ["Each cluster is a free molecule, whose name gives the bond that breaks after a dash, or as atoms 1 and 2 of its SMILES, and one step's rate isn't a film's etch rate. The functionals' values are def2-TZVPD single points by PySCF 2.15.1, in SMD water unless another continuum is named, on B3LYP-D4's structures, which a learned potential proposed, and with B3LYP-D4's vibrations. Any CCSD(T) is Psi4 1.11's DLPNO, with MP2's correction to the basis limit and ωB97M-V's solvation. The separate reactants are the cluster alone, and the etchant with its waters, each at 1 mol/L but for water, which is pure. Every method's barrier is along the path whose top is the lowest found by ωB97M-V, though it may start from a minimum beside that path, and every method's highest free energy is on that same path, which needn't be the lowest by the other methods. These calculations missed their check against measurements. ωB97M-V's barriers are 13 kJ/mol (17%) off on average for molecules in water, and order 49 of 53 clearly different pairs rightly, but its differences are about as far off as the measured ones are large. Against films' etch rates it's 27 kJ/mol (30%) off for Si, Ge and their compounds, and 44 (54%) too low for metals' oxides. It orders only 24 of 35 clear pairs of films rightly, and wrongly makes nitride faster than silica in dilute HF, and Ge slower than Si in H₂O₂.", {"for": ["OH⁻"], "about": "Water's own path also runs in such a bath, so a barrier above water's doesn't mean that this etchant slows the step."}, {"for": ["H₂O₂, as an oxidant", "HO₂⁻, as an oxidant", "peracetic acid, as an oxidant"], "about": "In our oxidations by peroxides, ωB97M-V is on average 14 kJ/mol (about 12% of the barrier) above CCSD(T) at 100 highest saddles whose O–O is over 1.7 Å, by up to 49, but on average level with it at 292 shorter ones. So a barrier with a long O–O is probably too high, and its choice between two mechanisms with unlike O–O lengths is unreliable."}, {"for": ["H₂O₂, as an oxidant", "HO₂⁻, as an oxidant", "peracetic acid, as an oxidant"], "about": "The products' complex is the lowest oxidised form that was found, which may lie further steps beyond the last saddle."}], "members": [{"member": "water", "ωB97M-V": 71.5, "PBE0-D3(BJ)": 66.6, "r²SCAN-D4": 59.7, "LC-ωPBE-D3(BJ)": 68.2, "CCSD(T)": 81.0, "ωB97M-V in C-PCM": 75.9}, {"member": "OH⁻", "ωB97M-V": 63.8, "PBE0-D3(BJ)": 62.5, "r²SCAN-D4": 55.2, "LC-ωPBE-D3(BJ)": 67.7, "CCSD(T)": 67.9, "ωB97M-V in C-PCM": 66.2}, {"member": "H₂O₂, as an oxidant", "ωB97M-V": 55.6, "PBE0-D3(BJ)": 50.6, "r²SCAN-D4": 44.3, "LC-ωPBE-D3(BJ)": 53.1, "CCSD(T)": 63.0, "ωB97M-V in C-PCM": 62.8}, {"member": "HO₂⁻, as an oxidant", "ωB97M-V": 82.6, "PBE0-D3(BJ)": 62.0, "r²SCAN-D4": 45.6, "LC-ωPBE-D3(BJ)": 104.4, "CCSD(T)": 64.2, "ωB97M-V in C-PCM": 80.6}, {"member": "peracetic acid, as an oxidant", "ωB97M-V": 33.1, "PBE0-D3(BJ)": 22.8, "r²SCAN-D4": 17.2, "LC-ωPBE-D3(BJ)": 46.0, "ωB97M-V in C-PCM": 49.9}], "agreement": {"margin": 4.0, "all methods": {"on_each_member's_sign": {"agree": 5, "disagree": 0}, "on_each_pair's_order": {"agree": 5, "disagree": 2, "too_close_to_tell": 3}}, "PBE0-D3(BJ) against ωB97M-V": {"on_each_member's_sign": {"agree": 5, "disagree": 0}, "on_each_pair's_order": {"agree": 8, "disagree": 1, "too_close_to_tell": 1}, "mean_difference": -8.42, "mean_absolute_difference_as_percent_of_the_mean_size": 13.7, "mean_absolute_difference_in_changes_between_members_as_percent_of_their_mean_size": 38.3}, "r²SCAN-D4 against ωB97M-V": {"on_each_member's_sign": {"agree": 5, "disagree": 0}, "on_each_pair's_order": {"agree": 7, "disagree": 2, "too_close_to_tell": 1}, "mean_difference": -16.9, "mean_absolute_difference_as_percent_of_the_mean_size": 27.6, "mean_absolute_difference_in_changes_between_members_as_percent_of_their_mean_size": 53.4}, "LC-ωPBE-D3(BJ) against ωB97M-V": {"on_each_member's_sign": {"agree": 5, "disagree": 0}, "on_each_pair's_order": {"agree": 9, "disagree": 0, "too_close_to_tell": 1}, "mean_difference": 6.56, "mean_absolute_difference_as_percent_of_the_mean_size": 14.5, "mean_absolute_difference_in_changes_between_members_as_percent_of_their_mean_size": 57.1}, "ωB97M-V in C-PCM against ωB97M-V": {"on_each_member's_sign": {"agree": 5, "disagree": 0}, "on_each_pair's_order": {"agree": 9, "disagree": 0, "too_close_to_tell": 1}, "mean_difference": 5.76, "mean_absolute_difference_as_percent_of_the_mean_size": 10.7, "mean_absolute_difference_in_changes_between_members_as_percent_of_their_mean_size": 36.9}, "CCSD(T) against ωB97M-V": {"on_each_member's_sign": {"agree": 4, "disagree": 0}, "on_each_pair's_order": {"agree": 3, "disagree": 1, "too_close_to_tell": 2}, "mean_difference": 0.65, "mean_absolute_difference_as_percent_of_the_mean_size": 14.4, "mean_absolute_difference_in_changes_between_members_as_percent_of_their_mean_size": 98.1}}}, {"quantity": "the free energy of the whole reaction with the neutral reagent, between separate molecules with no explicit water at 25 °C, in kJ/mol", "methods_and_checks": ["Each cluster is a free molecule, whose name gives the bond that breaks after a dash, or as atoms 1 and 2 of its SMILES, and one step's rate isn't a film's etch rate. The functionals' values are def2-TZVPD single points by PySCF 2.15.1, in SMD water unless another continuum is named, on B3LYP-D4's structures, which a learned potential proposed, and with B3LYP-D4's vibrations. Any CCSD(T) is Psi4 1.11's DLPNO, with MP2's correction to the basis limit and ωB97M-V's solvation. The separate reactants are the cluster alone, and the etchant with its waters, each at 1 mol/L but for water, which is pure.", "Against eight measured equilibria, ωB97M-V's net reactions are 28 kJ/mol (109%) too favourable for the four in which HF replaces a borate's OH, and 6 (47%) off on average for the rest."], "members": [{"member": "water", "ωB97M-V": -89.1, "PBE0-D3(BJ)": -81.5, "r²SCAN-D4": -94.3, "LC-ωPBE-D3(BJ)": -85.8, "CCSD(T)": -87.6, "ωB97M-V in C-PCM": -95.7}, {"member": "H₂O₂, as an oxidant", "ωB97M-V": -446.6, "PBE0-D3(BJ)": -439.7, "r²SCAN-D4": -443.5, "LC-ωPBE-D3(BJ)": -447.8, "CCSD(T)": -457.9, "ωB97M-V in C-PCM": -443.3}, {"member": "peracetic acid, as an oxidant", "ωB97M-V": -449.9, "PBE0-D3(BJ)": -440.7, "r²SCAN-D4": -437.4, "LC-ωPBE-D3(BJ)": -452.2, "CCSD(T)": -458.5, "ωB97M-V in C-PCM": -444.7}], "agreement": {"margin": 4.0, "all methods": {"on_each_member's_sign": {"agree": 3, "disagree": 0}, "on_each_pair's_order": {"agree": 2, "disagree": 1}}, "PBE0-D3(BJ) against ωB97M-V": {"on_each_member's_sign": {"agree": 3, "disagree": 0}, "on_each_pair's_order": {"agree": 2, "disagree": 0, "too_close_to_tell": 1}, "mean_difference": 7.9, "mean_absolute_difference_as_percent_of_the_mean_size": 2.4, "mean_absolute_difference_in_changes_between_members_as_percent_of_their_mean_size": 0.6}, "r²SCAN-D4 against ωB97M-V": {"on_each_member's_sign": {"agree": 3, "disagree": 0}, "on_each_pair's_order": {"agree": 2, "disagree": 0, "too_close_to_tell": 1}, "mean_difference": 3.47, "mean_absolute_difference_as_percent_of_the_mean_size": 2.1, "mean_absolute_difference_in_changes_between_members_as_percent_of_their_mean_size": 4.9}, "LC-ωPBE-D3(BJ) against ωB97M-V": {"on_each_member's_sign": {"agree": 3, "disagree": 0}, "on_each_pair's_order": {"agree": 2, "disagree": 0, "too_close_to_tell": 1}, "mean_difference": -0.0667, "mean_absolute_difference_as_percent_of_the_mean_size": 0.7, "mean_absolute_difference_in_changes_between_members_as_percent_of_their_mean_size": 1.6}, "CCSD(T) against ωB97M-V": {"on_each_member's_sign": {"agree": 3, "disagree": 0}, "on_each_pair's_order": {"agree": 2, "disagree": 0, "too_close_to_tell": 1}, "mean_difference": -6.13, "mean_absolute_difference_as_percent_of_the_mean_size": 2.2, "mean_absolute_difference_in_changes_between_members_as_percent_of_their_mean_size": 3.5}, "ωB97M-V in C-PCM against ωB97M-V": {"on_each_member's_sign": {"agree": 3, "disagree": 0}, "on_each_pair's_order": {"agree": 2, "disagree": 0, "too_close_to_tell": 1}, "mean_difference": 0.633, "mean_absolute_difference_as_percent_of_the_mean_size": 1.5, "mean_absolute_difference_in_changes_between_members_as_percent_of_their_mean_size": 3.3}}}]}